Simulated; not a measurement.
{"formula": "Ga2SiTe", "space_group": "I-42d", "property": "infrared spectrum", "method": {"name": "r²SCAN+rVV10, from the harmonic vibrations at Γ and the Born charges, with the response to a field in r²SCAN", "program": "dft", "known_error": "In our tests of r²SCAN on 200 measured infrared and Raman lines of 41 crystals, half of the frequencies were within 1.6% and nine in ten within 7%, soft ones worst, but no intensity was compared with a measurement."}, "notes": ["By symmetry, the optical modes are A1 + 3B1, seen in Raman spectra alone; 3B2 + 6E, seen in both Raman and infrared spectra; and 2A2, seen in neither.", "Only a few kinds of bond are examined in naming a mode's motion, so it may also stretch others.", "The lines are at their harmonic, transverse frequencies. Stability away from Γ wasn't calculated. Intensities are areas, averaged over directions and for a mole of the formula as it's written. A relative one has the largest as 100, and is null where symmetry forbids the line. Brackets give the direction of the field that is absorbed. Only the main shares of the kinetic energy are given.", "The values leave out spin–orbit coupling.", "The remaining notes are on the crystal's structure and ground state.", "Without spin–orbit coupling, a narrow gap in r²SCAN+rVV10 of a compound of Sb, Te, Hg or Tl can be too wide as well as too narrow.", "With spin–orbit coupling a gap in r²SCAN+rVV10 is usually too narrow, so it needn't be nearer the real one than the gap without."], "structure": {"cell": {"a": 5.882, "c": 11.786}, "sites": [["Ga", "8d", 0.2003, 0.25, 0.125], ["Si", "4a", 0, 0, 0], ["Te", "4b", 0, 0, 0.5]], "relaxed_in": "r²SCAN+rVV10", "starting_structure": "a calculated one from the Alexandria database"}, "values": {"infrared_active_lines": 9, "strongest_line_cm-1": 166, "its_intensity_km_per_mol": 157, "total_intensity_km_per_mol": 585, "highest_polar_longitudinal_frequency_cm-1": 416, "lines": [{"frequency_cm-1": 63, "symmetry": "E (⊥ c)", "relative_intensity": 0, "raman_active": true, "kinetic_energy": "Ga 56%, Te 42%"}, {"frequency_cm-1": 95, "symmetry": "B1", "relative_intensity": null, "raman_active": true, "kinetic_energy": "Te 51%, Ga 45%"}, {"frequency_cm-1": 106, "symmetry": "E (⊥ c)", "relative_intensity": 2, "raman_active": true, "kinetic_energy": "Ga 77%, Si 18%"}, {"frequency_cm-1": 109, "symmetry": "B2 (∥ c)", "relative_intensity": 0, "raman_active": true, "kinetic_energy": "Ga 64%, Te 20%, Si 16%"}, {"frequency_cm-1": 152, "symmetry": "E (⊥ c)", "relative_intensity": 33, "raman_active": true, "kinetic_energy": "Te 57%, Ga 37%"}, {"frequency_cm-1": 156, "symmetry": "B1", "relative_intensity": null, "raman_active": true, "kinetic_energy": "Te 49%, Ga 47%"}, {"frequency_cm-1": 160, "symmetry": "B2 (∥ c)", "relative_intensity": 55, "raman_active": true, "kinetic_energy": "Ga 63%, Te 37%"}, {"frequency_cm-1": 166, "symmetry": "E (⊥ c)", "relative_intensity": 100, "raman_active": true, "kinetic_energy": "Te 54%, Ga 45%"}, {"frequency_cm-1": 170, "symmetry": "A2", "relative_intensity": null, "raman_active": false, "kinetic_energy": "Ga 100%"}, {"frequency_cm-1": 178, "symmetry": "A1", "relative_intensity": null, "raman_active": true, "kinetic_energy": "Ga 100%"}, {"frequency_cm-1": 236, "symmetry": "A2", "relative_intensity": null, "raman_active": false, "kinetic_energy": "Ga 100%"}, {"frequency_cm-1": 337, "symmetry": "E (⊥ c)", "relative_intensity": 56, "raman_active": true, "kinetic_energy": "Si 87%", "motion": "stretches Ga–Si"}, {"frequency_cm-1": 376, "symmetry": "B1", "relative_intensity": null, "raman_active": true, "kinetic_energy": "Si 93%", "motion": "stretches Ga–Si"}, {"frequency_cm-1": 390, "symmetry": "E (⊥ c)", "relative_intensity": 75, "raman_active": true, "kinetic_energy": "Si 75%, Ga 25%", "motion": "stretches Ga–Si"}, {"frequency_cm-1": 412, "symmetry": "B2 (∥ c)", "relative_intensity": 52, "raman_active": true, "kinetic_energy": "Si 74%, Ga 26%", "motion": "stretches Ga–Si"}]}, "ground_state": {"method": "r²SCAN+rVV10", "program": "dft", "energy_above_hull_meV_per_atom": 28, "magnetic_order": "none"}, "notes_on_the_results": {"notes": ["The Born charges, as means over directions and each element's atoms, are 1.84 for Ga, −1.23 for Si and −2.44 for Te."]}, "run_times": {"this_property": ["r²SCAN+rVV10 finite-difference Γ-point phonons with their ground state (8 atoms, 147 k-points): 37 s on 16 vCPUs (AMD EPYC).", "r²SCAN DFPT permittivity and Born charges with their ground state (8 atoms, 147 k-points, 8×8×8 k-mesh for the density and further k-points of its own for the field's response): 2.3 min on 4 vCPUs (AMD EPYC 9R45).", "Together these used 19 vCPU-minutes."]}}